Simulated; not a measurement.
{"formula": "DyPd2In", "space_group": "Fm-3m", "property": "orbital make-up of the electronic states", "method": {"name": "r²SCAN, with Löwdin's projections of the states", "program": "our DFT code", "known_error": "In our tests on 61 crystals, our DFT code and VASP agreed within 0.05 eV on a centre and 1 point on a share nine times in ten, but another choice of orbitals often changes a share by 10 to 60% of itself, and typically moves a centre by 0.1 eV, or by 0.3 for an early metal's d and 0.7 for a metal's p."}, "notes": ["Our DFT code projects the states on free atoms' orbitals, made orthogonal by Löwdin's method, and our own script averages over energy, so counts and shares are approximate.", "A shell's centre is the mean energy of the middle 80% of its filled states, over all its element's atoms, and its marks are the means around their 10% and 90% points. Its count includes its share of the bonds, so a formally empty shell has one too.", "Energies are from the Fermi level, and states are counted down to −12 eV, or −17 for Dy 5d, In 5s and In 5p. A shell may have gaps between its marks, so its centre is a mean and needn't be a level. Weight in a distant band can pull a mark far out, and the centre too.", "Densities of states are of both spins, and are converged to about 5%, except beside narrow peaks and in dips. Those at the Fermi level are averaged over about 0.1 eV, so beside a steep edge they take in its tail.", "The rest of the states lies in shells that aren't named, such as most elements' outer s, or in no orbital, as between the atoms. Most metals' empty p shells aren't projected on, so their neighbours' counts and shares take in part of that weight.", "The d shell of Dy is wide enough to take in part of the neighbours' states, so its weight in the filled states and at the Fermi level can be too high.", "These states are calculated without spin–orbit coupling, which would split In 5p.", "The remaining notes are on the crystal's structure and ground state.", "Dy is calculated as trivalent, with its 4f electrons held in the core, so their moment and levels are left out. Its PAW file is pslibrary's, regenerated with an added f projector that was set by agreement with VASP."], "structure": {"cell": {"a": 6.734}, "sites": [["Dy", "4a", 0, 0, 0], ["Pd", "8c", 0.25, 0.25, 0.25], ["In", "4b", 0.5, 0.5, 0.5]], "relaxed_in": "r²SCAN", "starting_structure": "a measured one from the Crystallography Open Database"}, "values": {"filled_shells": {"Dy 5d": {"electrons_per_atom": 2.0, "centre_eV": -2.83, "lower_mark_eV": -5.8, "upper_mark_eV": -0.3}, "Pd 4d": {"electrons_per_atom": 9.3, "centre_eV": -3.2, "lower_mark_eV": -4.2, "upper_mark_eV": -2.1}, "In 5s": {"electrons_per_atom": 1.1, "centre_eV": -6.01, "lower_mark_eV": -7.5, "upper_mark_eV": -1.6}, "In 5p": {"electrons_per_atom": 2.2, "centre_eV": -2.7, "lower_mark_eV": -4.8, "upper_mark_eV": -0.3}}, "states_at_the_fermi_level_per_eV_per_atom": 0.48, "mean_states_per_eV_per_atom_in_ranges_from_the_fermi_level": {"−1.5 to 0 eV": 0.45, "−0.3 to 0 eV": 0.53, "0 to 0.3 eV": 0.47, "0 to 1.5 eV": 0.4}, "shares_at_the_fermi_level_percent": {"In 5p": 32, "Dy 5d": 31, "Pd 4d": 24, "In 5s": 2, "the rest": 11}, "states_at_the_fermi_level_per_eV_per_atom_of_its_element": {"Dy 5d": 0.61, "Pd 4d": 0.23, "In 5s": 0.046, "In 5p": 0.61}}, "ground_state": {"method": "r²SCAN", "program": "our DFT code", "energy_above_hull_meV_per_atom": 0, "magnetic_order_without_4f_moments": "none"}, "notes_on_the_results": {"notes": ["Within 1.5 eV of the Fermi level the density of states, per eV and atom and averaged over about 0.1 eV, is highest (0.70) at −0.80 eV. It stays above half of that from −0.97 to +1.03 eV. Within 1.5 eV of the Fermi level it is lowest (0.18) at −1.15 eV."]}, "run_times": {"this_property": ["Our DFT code, r²SCAN single point with density of states (4 atoms, 9×9×9 k-mesh, 17×17×17 k-mesh for the density of states): 17 s on 4 vCPUs (AMD EPYC)."]}}